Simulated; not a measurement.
{"formula": "YPd2In3", "space_group": "Immm", "property": "optical response and colour of a metal", "method": {"name": "r²SCAN", "program": "dft", "known_error": "In our tests on 21 metals, its reflectance near 633 nm missed the measured one by 4 percentage points in the median, but by 19 to 28 in copper, TiN and AuAl₂, and in an earlier test by 38 in VN."}, "notes": ["The spectrum is that of independent particles, without local fields or spin–orbit coupling. The free electrons' damping isn't calculated, but taken as 0.1 eV. The transitions between bands are smeared by 0.1 eV, and their lifetimes, which would smooth peaks and dips, are left out.", "A reflectance is a flat surface's at normal incidence, and the colour is that of its mirror reflection in daylight. They and ε are means over polarisations. The film is free-standing and has that mean ε, and the sunlight is AM1.5G. The sphere is far smaller than the wavelength, and a value for a range is a mean over photon energy.", "The lowest plasmon is taken as the first energy at which ε₁ rises through zero with an ε₂ under 2, or under 5 if that zero is sharp. The strongest peak of energy loss can lie far higher. Over 8 eV ε₁ often grazes zero, so the plasmon can be many eV wide, and another zero could have counted. Its energy hasn't been tested against measurement."], "values": {"unscreened_plasma_energy_of_free_electrons_eV": 4.44, "least_unscreened_plasma_energy_over_polarisations_eV": 3.45, "polarisation_of_plasmon_and_onset": "along a", "lowest_plasmon_eV": 12.22, "interband_onset_eV": null, "reflectance_percent": {"450 nm": 55, "550 nm": 61, "633 nm": 66, "650 nm": 66}, "permittivity_at_633_nm": {"ε1": -9.9, "ε2": 22}, "interband_ε2": {"0.5 eV": 64, "0.75 eV": 37, "1 eV": 27, "1.25 eV": 27, "1.5 eV": 30, "2 eV": 20, "3 eV": 12, "5 eV": 5.9}, "plasmonic_quality_−ε1/ε2_at_633_nm": 0.46, "colour_CIELAB": {"L*": 83, "a*": 1, "b*": 6, "C*": 6}, "sunlight_absorbed_by_an_opaque_piece_percent": 36, "daylight_through_a_10_nm_film_percent": 25, "width_of_hyperbolic_range_eV": 0.0, "absorption_of_a_small_sphere_in_water_um2_per_um3": {"400 to 700 nm": 17, "700 to 1350 nm": 4.6}, "mean_interband_ε2_from_800_to_2500_nm": 34}, "structure": {"cell": {"a": 4.044, "b": 9.001, "c": 14.186}, "sites": [["Y", "4i", 0, 0, 0.3735], ["Pd", "4g", 0, 0.3484, 0], ["Pd", "4j", 0.5, 0, 0.2064], ["In", "4h", 0, 0.3459, 0.5], ["In", "8l", 0, 0.2055, 0.1728]], "relaxed_in": "r²SCAN", "starting_structure": "a calculated one from the Alexandria database"}, "ground_state": {"method": "r²SCAN", "program": "dft", "energy_above_hull_meV_per_atom": 64, "magnetic_order": "none"}, "notes_on_the_results": {"notes": ["The free electrons' plasma energy is 4.44 eV (5.7 along a, 3.5 along b and 3.8 along c). The plasmon is given for light polarised along a, where the crystal conducts best. With the transitions between bands, the lowest plasmon lies at 12.22 eV, where that polarisation's ε₁ rises through zero and ε₂, with the free electrons' part, is 0.86.", "For light polarised along a, the ε₂ of the transitions between bands is already over 1 at 0.3 eV, the lowest energy that is looked at, so no onset is given. A clear window, in which it stays under 1 just above the plasmon, is looked for only where the plasmon lies under 5 eV.", "At 633 nm, depending on the polarisation, it reflects 69% along a, 60% along b and 67% along c, a contrast of 9 points.", "The absorption of a small sphere of it in water has no strong, clear peak between 0.5 and 5 eV, but rises to 89 μm² per μm³ by 5 eV. The sphere's plasmon needs ε₁ near −3.5 and a small ε₂.", "From 1.01 eV to 1.81 eV, ε₁ is negative for one polarisation and positive for another. But to count as hyperbolic it has to be larger in size than ε₂ in both, and no such range is 0.05 eV wide. Within that stretch it comes nearest at 1.40 eV, where ε is −11 + 24i along a, 9.1 + 21i along b and −4.2 + 45i along c."]}, "run_times": {"this_property": ["r²SCAN single point with independent-particle optics (12 atoms, 225 k-points, 193 bands, k·p interpolation between the k-points): 2.2 min on 4 vCPUs (AMD EPYC)."]}}